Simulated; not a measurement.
{"formula": "CaBi2Ta2O9", "space_group": "Cmc2_1", "property": "Seebeck coefficient against doping and temperature", "of": {"carriers": "holes"}, "method": {"name": "Boltzmann equation at a constant relaxation time, on HSE06's bands with spin–orbit coupling, as our own script fitted them to its levels and r²SCAN's", "program": "The DFT code and BoltzTraP2 26.3.1", "known_error": "In our only tests with gaps over 1 eV in r²SCAN, on three oxides and TiCoSb, whose gaps reach 2.2 eV, it fell short of all 14 measured coefficients, typically by a third. Our checks add no k-points between the lines that a note describes, so a value can occasionally be off by several times what they show, above all where many bands cross near an edge, as in a supercell."}, "notes": ["Each mass is that of one parabolic band with as many holes and the same conductivity or Seebeck coefficient.", "The values without an axis are for grains of all orientations side by side.", "While one sign of carrier conducts, the coefficient depends on how the relaxation time changes with energy, and not on its length. The second set of values has scattering in proportion to the density of states, which in doped crystals missed measurements by more, nearly always falling short, and sometimes had the wrong sign.", "Doping only moves the Fermi level in the static crystal's bands, which is crude at 10²¹ per cm³. Phonon drag and polarons are left out, and whether the crystal can be so doped or so heated isn't calculated.", "The remaining notes are on the crystal's structure and ground state.", "With spin–orbit coupling a gap in r²SCAN is usually too narrow, so it needn't be nearer the real one than the gap without."], "caution": "Some of these results are doubtful; see the notes after them.", "values": {"net_doping_per_cm3": [1e+18, 1e+19, 1e+20, 1e+21], "seebeck_coefficient_microvolt_per_K": {"300 K": [725, 527, 332, 158], "600 K": [811, 613, 415, 221], "900 K": [844, 645, 447, 249]}, "seebeck_coefficient_with_scattering_by_density_of_states_microvolt_per_K": {"300 K": [660, 462, 269, 121], "600 K": [802, 604, 407, 228], "900 K": [849, 651, 453, 258]}, "seebeck_coefficient_by_axis_microvolt_per_K": {"a": {"300 K": [693, 494, 298, 116], "600 K": [762, 564, 366, 170], "900 K": [809, 610, 412, 218]}, "b": {"300 K": [735, 536, 342, 171], "600 K": [826, 628, 430, 236], "900 K": [855, 657, 458, 260]}, "c": {"300 K": [727, 529, 334, 158], "600 K": [810, 612, 414, 219], "900 K": [839, 641, 442, 244]}}, "conductivity_over_relaxation_time_1e18_per_ohm_m_s": {"300 K": [0.0062, 0.061, 0.6, 4.9], "600 K": [0.0046, 0.046, 0.46, 4.3], "900 K": [0.0042, 0.042, 0.42, 4.1]}, "conductivity_over_relaxation_time_by_axis_1e18_per_ohm_m_s": {"a": {"300 K": [0.0027, 0.027, 0.25, 1.8], "600 K": [0.0014, 0.014, 0.14, 1.2], "900 K": [0.001, 0.01, 0.1, 0.94]}, "b": {"300 K": [0.0066, 0.066, 0.64, 5.5], "600 K": [0.0055, 0.055, 0.55, 5.3], "900 K": [0.0054, 0.054, 0.54, 5.3]}, "c": {"300 K": [0.0092, 0.092, 0.9, 7.4], "600 K": [0.0069, 0.069, 0.68, 6.5], "900 K": [0.0062, 0.062, 0.62, 6.0]}}, "fermi_level_below_the_valence_band_top_eV": {"300 K": [-0.16, -0.1, -0.04, 0.04], "600 K": [-0.37, -0.25, -0.13, 0.0], "900 K": [-0.6, -0.42, -0.24, -0.05]}, "conductivity_mass_in_electron_masses": {"300 K": [4.6, 4.6, 4.7, 5.7], "600 K": [6.1, 6.1, 6.2, 6.5], "900 K": [6.7, 6.7, 6.7, 6.9]}, "seebeck_mass_in_electron_masses": {"300 K": [6.0, 6.0, 6.1, 6.6], "600 K": [5.9, 5.9, 5.9, 5.8], "900 K": [5.0, 5.0, 5.0, 4.8]}, "highest_power_factor_over_relaxation_time_1e10_W_per_m_K2_s": {"300 K": 12, "600 K": 21, "900 K": 25}, "doping_at_that_power_factor_per_cm3": {"300 K": 1e+21, "600 K": 1e+21, "900 K": 1e+21}, "seebeck_coefficient_at_that_power_factor_microvolt_per_K": {"300 K": 158, "600 K": 221, "900 K": 249}, "gap_of_these_bands_eV": 4.01}, "structure": {"cell": {"a": 25.101, "b": 5.435, "c": 5.491}, "sites": [["Ca", "4a", 0, 0.2447, 0], ["Bi", "8b", 0.1989, 0.2213, 0.0418], ["Ta", "8b", 0.0815, 0.2525, 0.4659], ["O", "4a", 0, 0.3274, 0.4297], ["O", "8b", 0.0615, 0.0371, 0.7342], ["O", "8b", 0.0858, 0.4483, 0.1515], ["O", "8b", 0.1543, 0.1722, 0.4522], ["O", "8b", 0.251, 0.484, 0.2635]], "relaxed_in": "r²SCAN", "starting_structure": "a measured one from the Crystallography Open Database"}, "ground_state": {"method": "r²SCAN", "program": "dft", "energy_above_hull_meV_per_atom": 0, "magnetic_order": "none"}, "notes_on_the_results": {"notes": ["The bands are r²SCAN's, corrected by a fit to HSE06's own levels at 36 k-points. Near the edges the fit misses a point that is left out of it by about 7 meV, on average.", "The bands have a gap of 4.01 eV, against a gap of 3.30 eV in r²SCAN with spin–orbit coupling.", "The sums count the calculated bands' states within 1.2 eV of the band edges, with BoltzTraP2's limit on the Fermi function's argument (fd._FD_XMAX) set to 60. For the second set, our script finds the mean squared velocity at each energy in bins of 0.005 meV, on up to eight randomly shifted k-meshes.", "BoltzTraP2 interpolated the bands from 633 k-points that symmetry leaves distinct, and misses further points near the edges by about 1 meV. The crystal's lattice planes lie up to 12.6 Å apart, so each k-point near a band edge was put on a line of 16 across the zone, at right angles to those planes. As a check, the sums were repeated with lines of half as many, and with a Fourier series that is smoother from one line to the next, each time with other random shifts. That changes the given tables of Seebeck coefficients and conductivities by 3% or less, with a coefficient's size taken as at least 86 μV/K and at most 500.", "The highest power factor is sought among the dopings of 10¹⁷ to 10²¹ per cm³ that give the coefficient the carriers' own sign, and leave the Fermi level within 0.5 eV of the gap. At 300, 600 and 900 K it is still rising at one of those limits.", "The remaining notes are on the crystal's structure and ground state.", "Learned potentials relaxed some other structures of this formula and put them higher, and DFT didn't calculate them, so one may still be lower.", "Without spin–orbit coupling, a wide gap in r²SCAN of an oxide of Bi is typically within about 10% of the measured edge of absorption."]}, "run_times": {"this_property": ["r²SCAN+SOC single point with band energies, 7 runs (28 atoms, 36 k-points): from 27 s (bands at 6 k-points) to 3.5 min (bands at 55 k-points) on 16 vCPUs, summing to 9.2 min.", "Gaussian-process model of a hybrid's correction to the bands, 3 runs: 2 to 4 s each on 4 vCPUs (Intel Xeon), summing to 8 s.", "HSE06+SOC single point with band energies, 5 runs (28 atoms, 15 k-points, bands at 6 k-points, light settings): 2.4 to 3.6 min each on 32 vCPUs, summing to 14 min.", "r²SCAN+SOC single point with band energies, 8 runs (28 atoms, 36 k-points): from 1.9 min (bands at 60 k-points) to 6.5 min (bands at 61 k-points) on 16 vCPUs (Intel Xeon), summing to 37 min.", "BoltzTraP2, band interpolation and Boltzmann transport, 3 runs (28 atoms, 40 bands): from 53 s (344 irreducible k-points) to 83 s (633 irreducible k-points) on 4 vCPUs (AMD EPYC), summing to 3.4 min.", "Together these used 20 vCPU-hours."]}}